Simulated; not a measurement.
{"formula": "Li5Cu3O6", "space_group": "P1", "property": "relaxed structure and formation energy", "method": {"name": "r²SCAN", "program": "dft", "known_error": "On oxides and halides in our tests, it missed measured formation enthalpies by 0.07 eV per atom and volumes by 1% on average. Its competing phases and elements may have used any of our builds. Put on one zero, their energies agreed within 0.13 meV per atom in nine of ten, but about one magnetic run in fifty ended in another state."}, "notes": ["A learned potential took the relaxation's first steps, and DFT finished it. No distortion of lower symmetry was looked for, except any that an order of spins or orbitals brings, so the crystal may be unstable against one.", "The hull is built from a list of measured and predicted phases of these elements, in the same method. Most of those were relaxed by a learned potential and then loosely by DFT, which in a few left the potential's cell as it was.", "In our tests the cohesive energies of 22 transition metals missed by 0.4 eV per atom on average, and a compound carries its elements' errors in proportion.", "A label such as Li1 counts that element's sites, in the structure's order.", "The formation energy is relative to bcc Li, fcc Cu and O₂ molecules.", "Our list of phases has no other structure of this formula, so none was compared.", "The relaxed crystal is itself among the listed phases, one from the Materials Project.", "Its gap is called direct or indirect in the zone of the magnetic cell, which is twice as large as the crystal's primitive cell and folds its bands.", "r²SCAN can choose the wrong magnetic order, or give one to a crystal that really has none."], "caution": "Some of these results are doubtful; see the notes after them.", "values": {"formation_energy_eV_per_atom": -1.459, "energy_above_hull_meV_per_atom": 19, "cohesive_energy_eV_per_atom": 4.07, "band_gap_eV": 0.39, "gap_is_direct": false, "least_direct_gap_eV": 0.49, "density_g_per_cm3": 3.7, "volume_Å3_per_atom": 10.29, "magnetic_order": "antiferromagnetic", "kind_of_order_is_decided_in_this_method": true, "net_moment_μB_per_formula_unit": 0.0, "dimensions_of_bonding": 3, "is_polar": true, "nearest_neighbours_Å": {"Cu–O": 1.83, "Li–O": 1.87}, "neighbours": {"Li1 and Li4": "4 O at 1.87 to 2.02 Å [LiO₄, with angles of 86 to 138°]", "Li2 and Li3": "4 O at 1.91 to 2.12 Å [LiO₄, with angles of 92 to 135°]", "Li5": "4 O at 1.93 to 1.96 Å [LiO₄, with angles of 88 to 132°]", "Cu1 and Cu2": "4 O at 1.89 to 1.97 Å [CuO₄ square, angles 81 to 98°]", "Cu3": "4 O (1 at 1.83, 2 at 1.84 and 1 at 1.87 Å) [CuO₄ square, angles 86 to 94°]", "O1, O3, O4 and O6": "2 Cu at 1.83 to 1.94 Å and 3 Li at 1.87 to 1.96 Å", "O2": "4 Li (2 at 1.87, 1 at 2.01 and 1 at 2.02 Å) and 2 Cu at 1.94 and 1.95 Å", "O5": "2 Cu at 1.87 and 1.97 Å and 4 Li at 1.97 to 2.12 Å"}, "shortest_distances_of_other_pairs_Å": {"Li–Li": 2.35, "Li–Cu": 2.64, "Cu–Cu": 2.79}, "lowest_mixture_of_other_formulas": [{"formula": "Li3CuO3", "space_group": "P4_2/mnm", "share_of_atoms": 0.5, "formation_energy_eV_per_atom": -1.626, "structure_is_from": "the Materials Project"}, {"formula": "Li2CuO2", "space_group": "Immm", "share_of_atoms": 0.357, "formation_energy_eV_per_atom": -1.555, "structure_is_from": "the Materials Project"}, {"formula": "CuO", "space_group": "C2/c", "share_of_atoms": 0.143, "formation_energy_eV_per_atom": -0.771, "structure_is_from": "the Materials Project"}], "energy_above_that_mixture_meV_per_atom": 19}, "structure": {"cell": {"a": 4.703, "b": 5.221, "c": 6.49, "alpha": 66.99, "beta": 79.66, "gamma": 83.37}, "sites": [["Li", "1a", 0, 0, 0], ["Li", "1a", 0.135, 0.4532, 0.6877], ["Li", "1a", 0.4536, 0.0607, 0.0826], ["Li", "1a", 0.6328, 0.3314, 0.6754], ["Li", "1a", 0.7885, 0.755, 0.3844], ["Cu", "1a", 0.2133, 0.0406, 0.535], ["Cu", "1a", 0.5641, 0.7219, 0.8588], ["Cu", "1a", 0.8853, 0.3804, 0.1964], ["O", "1a", 0.0783, 0.038, 0.271], ["O", "1a", 0.3415, 0.0754, 0.7926], ["O", "1a", 0.4416, 0.6996, 0.6055], ["O", "1a", 0.7165, 0.7359, 0.1075], ["O", "1a", 0.7765, 0.3573, 0.9416], ["O", "1a", 0.9698, 0.3805, 0.4627]], "relaxed_in": "r²SCAN", "before_relaxation": {"source": "a calculated one from the Materials Project", "space_group": "P1", "cell": {"a": 4.684, "b": 5.214, "c": 6.489, "alpha": 67.15, "beta": 79.55, "gamma": 83.46}, "sites": [["Li", "1a", 0, 0, 0], ["Li", "1a", 0.1347, 0.4517, 0.6885], ["Li", "1a", 0.4566, 0.0623, 0.0798], ["Li", "1a", 0.6344, 0.3308, 0.6736], ["Li", "1a", 0.7917, 0.7541, 0.3841], ["Cu", "1a", 0.2154, 0.0402, 0.5336], ["Cu", "1a", 0.5647, 0.7214, 0.858], ["Cu", "1a", 0.8871, 0.381, 0.1948], ["O", "1a", 0.081, 0.0379, 0.2694], ["O", "1a", 0.3423, 0.0751, 0.7917], ["O", "1a", 0.443, 0.6985, 0.6043], ["O", "1a", 0.7159, 0.736, 0.1075], ["O", "1a", 0.7775, 0.3568, 0.9398], ["O", "1a", 0.9733, 0.3816, 0.4612]]}}, "notes_on_the_results": {"notes": ["Through their 4 O, Li1 and Li4 each share edges with 4 Li and 1 Cu, and corners with 2 Li (Li–O–Li 92 to 140°) and 6 Cu. Through their 4 O, Li2 and Li3 each share edges with 3 Li and 1 Cu, and corners with 4 Li (Li–O–Li 86 to 139°) and 6 Cu. Through its 4 O, Li5 shares edges with 2 Li and 1 Cu, and corners with 4 Li (Li–O–Li 86 to 132°) and 6 Cu. Through its 4 O, Cu1 shares edges with 1 Li and 2 Cu, and corners with 11 Li. Through its 4 O, Cu2 shares edges with 2 Li and 2 Cu, and corners with 10 Li. Through its 4 O, Cu3 shares edges with 2 Li and 2 Cu, and corners with 9 Li.", "Without a U, the gap in r²SCAN of a compound with moments on an open d shell can be several times too narrow."]}, "run_times": {"relaxation_and_ground_state": ["The learned potential PET-MAD, first guess at the structure, which DFT may not use (14 atoms): 13 s on 4 vCPUs (AMD EPYC).", "r²SCAN single point (14 atoms, 72 k-points, spin-polarised): 45 s on 4 vCPUs (Intel Xeon).", "r²SCAN single point, 25 runs: from 9 s (14 atoms, 240 k-points, spin-polarised, light settings) to 4.1 min (28 atoms, 360 k-points, spin-polarised) on 16 vCPUs, summing to 18 min.", "r²SCAN relaxation (14 atoms, 120 k-points, spin-polarised, 9 steps): 15 s on 16 vCPUs (AMD EPYC).", "r²SCAN single point with band energies, 3 runs (28 atoms, 360 k-points, spin-polarised): from 89 s (bands at 252 k-points) to 3.6 min (bands at 68 k-points) on 16 vCPUs, summing to 6.9 min.", "Together these used 6.7 vCPU-hours."]}}